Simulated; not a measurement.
{"formula": "ZrMoP", "space_group": "P-62m", "property": "phonon-limited electrical resistivity", "method": {"name": "Harmonic phonons and their coupling to the electrons by linear response in r²SCAN, without spin–orbit coupling, and then the Boltzmann equation, whose result our own script scales to the converged plasma energy", "program": "dft", "known_error": "In our tests it gave 0.35 to 1.6 times the measured resistivities of 37 compounds, and typically 0.85 times."}, "notes": ["The mesh of phonons stands for a supercell 14 Å wide. The electrons' smearing of 0.4 eV, with which the phonons were calculated, can hide a weak charge-density wave. For the sums over the Fermi surface, the phonons and their coupling were interpolated onto a much denser mesh.", "The resistivity that is given without an axis is the inverse of the conductivity's mean over directions, the mean free path is a mean too, and the plasma energy a root mean square.", "In our tests on 20 superconductors, λ in r²SCAN was typically 1.5 times the value inferred from experiment."], "caution": "Some of these results are doubtful; see the notes after them.", "structure": {"cell": {"a": 6.938, "c": 3.445}, "sites": [["Zr", "3f", 0.4034, 0, 0], ["Mo", "3g", 0.7485, 0, 0.5], ["P", "1a", 0, 0, 0], ["P", "2d", "1/3", "2/3", 0.5]], "relaxed_in": "r²SCAN", "starting_structure": "a calculated one from the Materials Project"}, "values": {"resistivity_300K_microohm_cm": 53, "resistivity_by_axis_300K_microohm_cm": {"a": 75, "c": 34}, "resistivity_rise_300K_percent_per_K": 0.39, "resistivity_77K_microohm_cm": 5.6, "resistivity_of_8nm_wire_along_best_of_three_axes_300K_microohm_cm": 51, "current_weighted_mean_free_path_300K_nm": 6.0, "drude_lifetime_300K_fs": 16, "electronic_thermal_conductivity_by_wiedemann_franz_300K_W_per_m_K": 14, "plasma_energy_eV": 2.4, "plasma_energy_by_axis_eV": {"a": 2.0, "c": 3.0}, "root_mean_square_fermi_speed_1e6_m_per_s": 0.31, "states_of_both_spins_at_fermi_level_per_eV_per_atom": 0.38, "electron_phonon_coupling_lambda": 0.28, "transport_electron_phonon_coupling": 0.29, "phonon_energy_below_which_half_of_the_transport_coupling_lies_meV": 24, "phonon_energy_below_which_half_of_the_resistivity_at_77K_lies_meV": 21}, "ground_state": {"method": "r²SCAN", "program": "dft", "energy_above_hull_meV_per_atom": 0, "magnetic_order": "none"}, "notes_on_the_results": {"notes": ["In μΩ cm, the resistivity is 1207 times the transport coupling, λ_tr, over the square of the plasma energy in eV, times 0.91 for how fully 300 K excites the phonons, and times 0.99 for the rest: the current favours the states that scatter least, and the bands change within kT of the Fermi level. The rise with temperature and the value at 77 K are by Ziman's formula, which at 77 K lay 10 to 80% above the full Boltzmann equation in our tests.", "The wire is a square one along c, the best of three directions at right angles, whose walls scatter every electron diffusely. Wires in other directions may differ: in our two tests on cubic metals, they gave up to 7% more in NiAl, and about twice as much in ReO₃.", "The mean free path isn't scaled to the converged plasma energy, and its convergence with the mesh for the Fermi surface wasn't checked. With an eighth of the points on the mesh for the Fermi surface, the resistivity comes out 3% higher, and changes by up to 4% along single directions, and the wire's differs by 16%. The full mesh's density of states is within 3% of the converged one. The phonons' own mesh wasn't refined."]}, "run_times": {"this_property": ["r²SCAN single point, 2 runs (9 atoms): 10 s (112 k-points) and 16 s (686 k-points) on 4 vCPUs (AMD EPYC).", "r²SCAN relaxation (9 atoms, 297 k-points, 4 steps): 17 s on 4 vCPUs (AMD EPYC).", "r²SCAN DFPT electron–phonon coupling with its ground state, Boltzmann resistivity and Eliashberg equations (9 atoms, 128 k-points, 16-point q-mesh, 3,456-point fine k- and q-mesh): 50 min on 16 vCPUs (AMD EPYC).", "Together these used 13 vCPU-hours."]}}